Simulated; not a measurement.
{"formula": "SeS", "space_group": "C2", "property": "spin–orbit splittings at the band edges", "method": {"name": "r²SCAN with spin–orbit coupling", "program": "dft", "known_error": "In our tests on 11 semiconductors with no atom heavier than tellurium, r²SCAN's split-off energies were typically 5% under the measured ones (in Carrier and Wei, arXiv:cond-mat/0403409), while its gaps are usually too narrow, and its spin splittings have had only one test against measurement (Sakano et al., arXiv:1205.3005)."}, "notes": ["The bands, and so the gap, were made self-consistent with spin–orbit coupling, with no atom moved.", "Coordinates of k are in the reciprocal axes of the conventional cell.", "The remaining notes are on the crystal's structure and ground state.", "The gap in r²SCAN+rVV10 is typically 20 to 30% too narrow, by our tests."], "caution": "The crystal's structure or ground state is in some doubt; see the notes after the results.", "values": {"r²SCAN_gap_without_the_coupling_eV": 1.53, "r²SCAN_gap_with_the_coupling_eV": 1.51, "valence_top_at": "near k = (0.01, 0.44, −0.02)", "conduction_bottom_at": "near k = (0.04, 0, 0)", "valence_spin_splitting_meV": 5, "conduction_spin_splitting_meV": 13, "conduction_spin_splitting_coefficient_α_eV_Å": 0.36}, "structure": {"cell": {"a": 8.058, "b": 5.38, "c": 5.014, "beta": 89.93}, "sites": [["Se", "4c", 0.1086, 0, 0.1683], ["S", "4c", 0.0966, 0.3586, 0.3542]], "relaxed_in": "r²SCAN+rVV10", "starting_structure": "a calculated one from the Alexandria database"}, "ground_state": {"method": "r²SCAN+rVV10", "program": "dft", "energy_above_hull_meV_per_atom": 56, "magnetic_order": "none"}, "notes_on_the_results": {"notes": ["Without the coupling, neither edge is a threefold level that lies clear of the other bands, so no split-off energy is given.", "Spins at the valence edge: the band's two branches lie 5.5 meV apart. The edge is a valley away from the k-points at which time reversal makes them meet, so it has no Rashba coefficient. Of such points the band comes nearest to the edge at the zone-boundary point k = (0.5, 0.5, 0), 188 meV lower, near which its branches part by 2αk, with α of 0.17 eV Å roughly along [0 2 3], 0.10 roughly along [0 3 −2], and next to nothing at right angles to both.", "Spins at the conduction edge: the band's two branches lie 13 meV apart. The edge lies 0.028 Å⁻¹ from Γ, where time reversal makes them meet, and 3.2 meV lower than the band there. Near Γ they part by 2αk, with a linear coefficient α of 0.36 eV Å roughly along [1 0 2] and next to nothing across it. The spins keep mostly to one axis, along [2 0 −3]. Their component along it makes up 98% of their squared length, with each direction of k weighted by its splitting squared.", "The remaining notes are on the crystal's structure and ground state.", "The crystal's relaxation moved far from the starting structure.", "Another structure of this formula, one built by analogy with a form of TeSe, in space group P1, lies 14 meV per atom below the crystal."]}, "run_times": {"this_property": ["r²SCAN single point, 2 runs (4 atoms): 2 s (72 k-points) and 10 s (360 k-points) on 4 vCPUs.", "r²SCAN single point with band energies, 2 runs (4 atoms, 72 k-points): 4 s (bands at 39 k-points) and 10 s (bands at 155 k-points) on 4 vCPUs (AMD EPYC).", "r²SCAN+SOC single point with band energies (4 atoms, 72 k-points, with a search for the band edges): 86 s on 16 vCPUs (Intel Xeon).", "Together these used 25 vCPU-minutes."]}}